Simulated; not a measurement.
{"formula": "NaPmBr4", "space_group": "P2/m", "property": "band gap", "method": {"name": "HSE06, without phonons or spin–orbit coupling", "program": "our DFT code"}, "notes": ["Real 4f levels can lie within the gap, and absorb light below it.", "The remaining notes are on the crystal's structure and ground state.", "Pm is calculated as trivalent, with its 4f electrons held in the core, so their moment and levels are left out. Its PAW file is pslibrary's, regenerated with an added f projector that was set by agreement with VASP."], "values": {"band_gap_eV": 4.21, "gap_type": "direct", "valence_top_at": "Γ", "conduction_bottom_at": "Γ", "least_direct_gap_eV": 4.21}, "structure": {"cell": {"a": 6.269, "b": 4.275, "c": 7.31, "beta": 91.72}, "sites": [["Na", "1a", 0, 0, 0], ["Pm", "1f", 0, 0.5, 0.5], ["Br", "2m", 0.2582, 0, 0.6611], ["Br", "2n", 0.2457, 0.5, 0.1817]], "relaxed_in": "r²SCAN+rVV10", "starting_structure": "a calculated one from the Alexandria database"}, "ground_state": {"method": "r²SCAN+rVV10", "program": "our DFT code", "energy_above_hull_meV_per_atom": 60, "band_gap_eV": 3.5, "magnetic_order_without_4f_moments": "none"}, "notes_on_the_results": {"on_the_method": {"known_error": "In our tests on ten ionic halides to which it gave 4 to 6 eV, HSE06 was 1.1 to 2.6 eV narrower than the measured band gap."}}, "run_times": {"this_property": ["Our DFT code, HSE06 single point with band energies (6 atoms, 45 k-points, bands at 6 k-points): 55 s on 16 vCPUs (Intel Xeon)."]}}